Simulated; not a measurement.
{"formula": "BaAgScS3", "space_group": "Pnma", "property": "point defect", "of": {"defect": "Ba vacancy"}, "method": {"name": "HSE06 supercell at one k-point, with the atoms held where r²SCAN left them after a search in PBEsol, and corrected for its size", "program": "VASP 6.6.1, with our DFT code for the band gap and the permittivities, and pydefect 0.10.1 for the correction"}, "notes": ["Charges from +2 to −2 were calculated, in a supercell of 72 atoms whose images lie 10.1 Å apart. There, at one mean-value k-point, away from Γ, VASP relaxed 30 defect structures with PBEsol, and then, with r²SCAN, the best at each charge that the defect held. A relaxation stops, often at its first step in the second functional, once it is predicted to gain under 4 meV more in the first or 8 meV in the second, and that gain is counted. One that runs out of steps may have up to 50 meV left. The size correction (after Kumagai and Oba) uses a static permittivity of 13 to 20 by axis.", "At a charge of 0 or above, the vacancy's holes can bond the anions around it in many ways. So further starting structures brought those anions together, or moved one towards the empty site. The most promising new structures, if any, were also relaxed in r²SCAN, and count where it finds them clearly lower. A still lower one isn't ruled out.", "The remaining notes are on the crystal's structure and ground state.", "r²SCAN puts Cu's and Ag's filled d levels too high, so such a compound's gap is typically 0.6 to 1.1 eV too narrow, and can close."], "caution": "Some of these results are doubtful; see the notes after them.", "values": {"host_band_gap_eV": 1.88, "stable_charges": [0, -1, -2], "further_charges_may_be_stable": true, "transition_levels": [{"charges": "0/-1", "above_valence_band_eV": null, "below_conduction_band_eV": null}, {"charges": "-1/-2", "above_valence_band_eV": null, "below_conduction_band_eV": null}]}, "structure": {"cell": {"a": 13.721, "b": 4.006, "c": 10.132}, "sites": [["Ag", "4c", 0.0047, 0.25, 0.0959], ["Ba", "4c", 0.2651, 0.25, 0.5464], ["Sc", "4c", 0.4837, 0.25, 0.838], ["S", "4c", 0.1073, 0.25, 0.8612], ["S", "4c", 0.136, 0.25, 0.2666], ["S", "4c", 0.4097, 0.25, 0.0684]], "relaxed_in": "r²SCAN", "starting_structure": "a calculated one from the Open Quantum Materials Database"}, "ground_state": {"method": "r²SCAN", "program": "our DFT code", "energy_above_hull_meV_per_atom": 22, "magnetic_order": "none"}, "notes_on_the_results": {"notes": ["VASP then ran HSE06 on four of the defect's structures and on the perfect cell, with the atoms held. Those are the states that were stable in r²SCAN or might become so, and the hybrid hasn't tested any other charge. The valence-band top is the perfect cell's highest level, moved by r²SCAN's step from its k-point to the true top, and the gap of 1.9 eV is HSE06's by our DFT code.", "A carrier is widely spread in the hybrid. In so small a cell its exchange with itself and the size correction then make its level too deep, so that isn't settled. In our tests such acceptors came out 0.15 to 0.35 eV deeper than measured.", "As the Fermi level rises through the gap, the defect's charge goes from 0 to −1, then −2. (0/−1) isn't settled: at a charge of 0, a further hole may well be held like the one before it, but this method can't show by how much. (−1/−2) isn't settled, and came out 0.29 eV above the valence-band top and 1.59 eV below the conduction-band bottom. It isn't known whether the defect can turn positive.", "Counting from the valence-band top, the study from r²SCAN's energies, in the same gap, has (0/−1) shallow, about 0.035 eV from the valence-band top by a hydrogen-like model; (−1/−2) shallow, about 0.14 eV from the valence-band top by a hydrogen-like model.", "At a charge of −2, its 7 nearest S (at first 3.13 to 3.34 Å away) move about 0.05 Å outwards, and its 3 nearest Ag (at first 3.59 to 3.77 Å away) move about 0.05 Å inwards. At a charge of −1, with one unpaired electron and 70% of the atoms' spin on six S and one Ag, its 7 nearest S (at first 3.13 to 3.34 Å away) move about 0.05 Å outwards, and its 3 nearest Ag (at first 3.59 to 3.77 Å away) move about 0.05 Å inwards.", "At a charge of −1 a carrier has a wide orbital, which in so small a cell gains up to 0.08 eV too much by exchange with itself, so it may be bound that much less.", "These further numbers aren't settled. By HSE06's own states, at +1, 0, −1 and −2, (0/−1) lies 0.25 eV inside the valence band. The energy of so spread a hole depends on the cell. At its one k-point, the perfect crystal's highest filled level lies 0.17 eV below the valence-band top, and the hole gains up to 0.08 eV by exchange with itself."], "on_the_method": {"known_error": "This sort of defect wasn't checked systematically, but donors' levels deeper than 0.1 eV were 0.3 eV from measured ones on average, and anion vacancies' 0.5 eV."}}, "run_times": {"this_property": ["Our DFT code, r²SCAN single point (24 atoms, 20 k-points): 15 s on 4 vCPUs (Intel Xeon).", "Our DFT code, HSE06 single point (24 atoms, 32 k-points): 2.3 min on 32 vCPUs (Intel Xeon).", "Our DFT code, r²SCAN single point with band energies (24 atoms, 63 k-points, bands at 4 k-points): 12 s on 16 vCPUs (Intel Xeon).", "Our DFT code, r²SCAN DFPT Γ-point phonons, permittivity and Born charges with their ground state (24 atoms, 48 k-points, further k-points of its own for the field's response): 4.8 min on 16 vCPUs (Intel Xeon).", "pydefect, finite-size charge corrections, 30 runs: 1 to 7 s each on 4 vCPUs (AMD EPYC), summing to 67 s.", "Its runs, timed or not, include those on the perfect crystal, and the semilocal search for the defect's structures."]}}